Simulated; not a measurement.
{"defect": "interstitial O", "place": "7.8 Å into the Si from interface 2, the lower (001) face of Si under HfSiO₄", "stack": "HfSiO₄ on Si(001)", "series": ["interstitial O in a stack of HfSiO₄ on Si(001), by its depth at interface 2, the lower (001) face of Si under HfSiO₄"], "model": "The clean cell has 234 atoms and is 10.9 × 10.9 Å in the plane. It repeats 17 Å of Si and 16 Å of amorphous HfSiO₄, with no vacuum. The cell is a periodic stack of 17 Å of Si(001), at its own r²SCAN lattice in the plane, and 16 Å of amorphous HfSiO₄, of about 5.5 g/cm³. The channel's two faces have 24 Si–O and 4 Si–H bonds, and 2 Si–Si between their own atoms. The film has just enough oxygen to close every shell. The learned potentials NEP89 and PET-MAD melted the film and cooled it over about 160 ps, with restraints that kept the faces' chosen bonds, the layers and a small dipole, and kept it from crystallising. It was chosen from several such quenches for a clean gap and a weak field in the channel, in r²SCAN. r²SCAN made and undid 24 defects in it, to let it settle, and relaxed its atoms and its period. A real interface has many local structures, and this is only one model.", "method": "Plane-wave PAW DFT in our DFT code, with waves that fade out about a cutoff of 510 eV and end at 561, the one k-point (¼, ¼, ¼) and 0.01 eV of Gaussian smearing. The meta-GGA r²SCAN and the screened hybrid HSE06 each relaxed all the atoms, at a fixed lattice. The learned potential PET-MAD, which knows no charge, relaxed 68 starts near this site and proposed 29 forms. Rough neutral single points, and then the relaxed states' orbitals, suggested which charges could be stable with the Fermi level between about -0.3 and 1.4 eV on HSE06's scale below. No charge past ±4 was tried, nor past ±2 in a cell that differs from the clean one only by an O atom or an added H. r²SCAN relaxed the likeliest forms, and some that were built by rule, with the charge +1 or 0. In each charge that it held, it also relaxed any new form among the lowest two that another learned potential found from those forms and 32 or more distortions. That search had two rounds, whose starts and forms are counted together, repeats included. The second had more and other distortions, and handed up to twice as many forms to r²SCAN. HSE06 relaxed the lowest of them and further starts, with the charge +1 or 0. Each charge's lowest state was then solved again, in every functional, with a free spin and a search for lower electronic states. A charge counts only if it stays at the defect. Its periodic images are removed by this study's own solution of Komsa and Pasquarello's model, with a Gaussian charge and a fitted dipole between layers of calculated permittivity, lined up at the far atoms. As a check, HSE06 relaxed each state again in a cell of twice the area, without that search. A layer's band edges are calculated apart, in the same functional on a k-mesh, and lined up by the potential at its inner atoms. They are the bulk material's, and lack a thin layer's confinement, though a monolayer's are those of the lone sheet. A crystal's have r²SCAN's shift from spin–orbit coupling, which nothing else has, and a glass's lie in the tails of its bands. No energy has vibrations or temperature.", "known_errors": "Against 10 measured levels of dangling bonds at Si and SiC under SiO₂, HSE06 was 0.58 eV off on average (28% of the gap). That failed our check, as it did no better between like cases than predicting no change. On Si its +1/0 levels were on average 0.31 eV too low (28%), and its 0/−1 levels 0.13 eV too high (12%). On SiC those of a C adatom over a second-layer C, which may not be the measured centre, were 2.01 eV too high (62%). Against 46 measured levels of main-group defects in bulk crystals, placed in the middle of such stacks' channels, HSE06 gave a value for 43, and was 0.13 eV off on average (7% of the gap). That missed our marks, but beat predicting no change between like cases. Against 24 measured levels of transition metals placed likewise, HSE06 was 0.18 eV off on average (13% of the gap). That passed our check. Against 9 measured levels in insulators, which are less surely assigned, HSE06 gave a value for 7, and was 0.54 eV off on average (8% of the insulator's calculated gap), mostly too low. That missed our marks, but beat predicting no change between like cases. Against 36 measured valence offsets at insulators, HSE06 was 0.73 eV off on average (36% of their size), mostly too low. That missed our marks, but beat predicting no change between like cases. HSE06's isotropic hyperfine couplings were a median of 22% from 9 measured ones. That missed our marks, but beat predicting no change between like cases. A 4×4 k-mesh moved r²SCAN's formation energies of seven defects by up to 0.03 eV (about 1%) in a stack on Si that is 12 Å wide, and a Si vacancy's by 0.18 eV (about 5%) in one of 11 Å. The search for forms had one round unless the method says two, and it can miss a lower one, above all in a glass. After one round, a harder search put some charge over 0.1 eV lower in r²SCAN in 18 of 70 random defects, by 0.55 eV on average (19% of those formation energies) and up to 1.3. After two, a third round did so in 8 of 50 others, by 0.47 eV on average (23% of those formation energies) and up to 1.0. A state with fewer than two unpaired electrons had our DFT code's light search for lower electronic states, and its standard one lowered none of 180 such states. In 139 defects, VASP's r²SCAN levels on the same structures differed by 0.02 eV on average (0.8% of the first layer's HSE06 gap).", "notes": ["A cell of twice the area moves HSE06's energy of charge 0 by +0.16 eV, so the values aren't converged to better than that.", "None of the other charges that were tried gave HSE06 a deep level in that range. This cell can't show a shallow level."], "conventions": "Edges, levels and orbitals count from each functional's own valence edge of Si, where that layer comes nearest to the defect. A formation energy has the Fermi level there, and exchanges atoms with O₂ molecules. Atoms keep their numbers in the clean stack. The near atoms' places count from the defect's centre, with z across the layers. Each is at its periodic image nearest that, so a bond may cross the cell's edge. An IAO charge is an atom's charge in our DFT code's intrinsic atomic orbitals.", "band_edges_eV": {"HSE06": {"Si": {"valence": 0.0, "conduction": 1.13}, "amorphous HfSiO₄": {"valence": -3.26, "conduction": 2.64}}, "HISS": {"Si": {"valence": 0.0, "conduction": 1.41}, "amorphous HfSiO₄": {"valence": -3.69, "conduction": 3.04}}, "TASK": {"Si": {"valence": 0.0, "conduction": 1.0}, "amorphous HfSiO₄": {"valence": -3.0, "conduction": 2.72}}, "r²SCAN": {"Si": {"valence": 0.0, "conduction": 0.76}, "amorphous HfSiO₄": {"valence": -2.71, "conduction": 2.04}}, "G₀W₀ from HSE06, in the bulk crystal, on HSE06's scale, with no like correction to the defect's levels": {"known_error": "G₀W₀'s edges aren't shown to be better than the hybrids'. It has no vertex terms or vibrations, its gap of Si is 1.41 eV, or 26% over the 1.12 measured at room temperature, and a start from r²SCAN made seven crystals' gaps 6 to 15% narrower.", "Si": {"valence": -0.55, "conduction": 0.86}}}, "lowest held charges as the Fermi level rises through the gap of Si": {"HSE06": ["0"], "HISS": ["0"], "TASK": ["0"], "r²SCAN": ["0"]}, "charge_states": [{"charge": "0", "formation_energy_eV": {"HSE06": -2.76, "HISS": -3.01, "r²SCAN": -2.94}, "in_HSE06": {"net_spin_moment_mu_B": 0, "atoms": [{"atom": "O235", "bonds_angstrom": {"Si49": 1.61, "Si41": 1.612}, "bond_angles_degrees": [166.6], "iao_charge": -0.92}, {"atom": "Si41", "bonds_angstrom": {"O235": 1.612, "Si50": 2.324, "Si34": 2.331, "Si33": 2.335}, "bond_angles_degrees": [97.9, 103.4, 106.3, 114.3, 114.6, 117.4], "iao_charge": 0.57, "iao_charge_in_the_clean_stack": 0.0}, {"atom": "Si49", "bonds_angstrom": {"O235": 1.61, "Si46": 2.327, "Si62": 2.342, "Si57": 2.346}, "bond_angles_degrees": [98.3, 101.4, 107.5, 114.5, 115.0, 116.9], "iao_charge": 0.57, "iao_charge_in_the_clean_stack": 0.0}], "new_bonds_angstrom": {"Si41–O235": 1.61, "Si49–O235": 1.61}, "broken_bonds_angstrom": {"Si41–Si49": 3.2}, "largest_move_of_a_host_atom_angstrom": {"within 5 Å": 0.42, "beyond": 0.13}, "included_correction_for_periodic_images_eV": 0.0, "near_atoms_angstrom": {"O235": [0.0, 0.0, 0.0], "Si49": [-0.78, 0.95, 1.04], "Si41": [1.06, -0.92, -0.79], "Si33": [-0.46, -2.13, -2.08], "Si46": [-2.0, 2.2, -0.5], "Si62": [-2.03, -0.61, 2.25], "Si34": [2.33, 0.64, -1.99], "Si50": [2.26, -2.08, 0.82], "Si57": [0.83, 2.18, 2.22], "Si30": [-1.86, -0.63, -3.26], "Si38": [-3.22, 0.73, -1.9], "Si25": [0.86, 2.03, -3.17], "Si54": [-3.23, -1.99, 0.76], "Si48": [-1.85, -3.35, -0.6], "Si35": [-0.54, 3.44, -1.89], "Si65": [-0.58, -1.98, 3.5], "Si59": [0.8, -3.36, 2.17]}}, "change of HSE06's formation energy in a cell of twice the area, eV": 0.16, "higher_forms_without_the_electronic_search": {"r²SCAN": [{"eV_higher": 0.07, "net_spin_moment_mu_B": 0, "new_bonds_angstrom": {"Si45–O235": 1.61, "Si54–O235": 1.61}, "broken_bonds_angstrom": {"Si45–Si54": 3.2}}, {"net_spin_moment_mu_B": 0, "new_bonds_angstrom": {"Si54–O235": 1.62, "Si62–O235": 1.62}, "broken_bonds_angstrom": {"Si54–Si62": 3.16}}]}}], "charges_tried_and_not_held": {"HSE06": {"+1": "a hole lay in the stack's own filled states, wholly or in part"}, "r²SCAN": {"+1": "a hole lay in the stack's own filled states, wholly or in part"}}, "agreement_of_the_functionals": {"formation_energies_of_one_sign": "1 of 1"}, "run_times": ["r²SCAN relaxation in our DFT code (234 atoms): 97 s on 16 vCPUs (AMD EPYC).", "search of the defect's forms with the learned potential PET-MAD, 2 runs (235 atoms): 446 to 472 s each on 16 vCPUs (AMD EPYC).", "r²SCAN single point with a search for lower states in our DFT code (234 atoms): 191 s on 16 vCPUs (AMD EPYC).", "r²SCAN rough single points on the proposed forms in our DFT code, 8 runs (235 atoms): 93 to 312 s each on 16 vCPUs (AMD EPYC 9755, Intel Xeon Platinum 8259CL).", "r²SCAN relaxation in our DFT code, 8 runs (235 atoms): 12 to 15 s each on one H100.", "relaxations with a learned potential, and not DFT, 2 runs (235 atoms): 5 to 10 s each on one shared H100.", "r²SCAN single point with a search for lower states in our DFT code (235 atoms): 15 s on one H100.", "HSE06 relaxation in our DFT code (234 atoms): 419 s on 16 vCPUs (AMD EPYC).", "HSE06 single point with a search for lower states in our DFT code (234 atoms): 46 s on one H200.", "HSE06 relaxation in our DFT code, 3 runs (235 to 469 atoms): 16 to 46 s each on one H100.", "HSE06 single point with a search for lower states in our DFT code (235 atoms): 47 s on one H100.", "HISS single point with a search for lower states in our DFT code, 2 runs (234 to 235 atoms): 66 to 94 s each on one H100.", "TASK single point with a search for lower states in our DFT code (235 atoms): 16 s on one H100.", "TASK single point with a search for lower states in our DFT code (234 atoms): 209 s on 16 vCPUs (AMD EPYC).", "HSE06 relaxation in our DFT code (468 atoms): 43 s on one H200."]}